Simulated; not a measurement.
{"formula": "Na2TeBr6", "space_group": "R-3", "property": "orbital make-up of the electronic states", "method": {"name": "r²SCAN+rVV10, with Löwdin's projections of the states", "program": "our DFT code", "known_error": "In our tests on 61 crystals, our DFT code and VASP agreed within 0.05 eV on a centre and 1 point on a share nine times in ten, but another choice of orbitals often changes a share by 10 to 60% of itself, and typically moves a centre by 0.1 eV, or by 0.3 for an early metal's d and 0.7 for a metal's p."}, "notes": ["Our DFT code projects the states on free atoms' orbitals, made orthogonal by Löwdin's method, and our own script averages over energy, so counts and shares are approximate.", "A shell's centre is the mean energy of the middle 80% of its filled states, over all its element's atoms, and its marks are the means around their 10% and 90% points. Its count includes its share of the bonds, so a formally empty shell has one too.", "Energies are from the valence-band top, and states are counted down to −17 eV. A shell may have gaps between its marks, so its centre is a mean and needn't be a level. Weight in a distant band can pull a mark far out, and the centre too.", "The shares of the highest filled and the lowest empty state are means over any states that are degenerate with them. Those within 0.3 eV can differ, since a flatter band nearby can outweigh that state.", "The rest of the states lies in shells that aren't named, such as most elements' outer s, or in no orbital, as between the atoms. Most metals' empty p shells aren't projected on, so their neighbours' counts and shares take in part of that weight.", "These states are calculated without spin–orbit coupling, which would split Br 4p and Te 5p.", "The remaining notes are on the crystal's structure and ground state.", "The gap of a halide in r²SCAN+rVV10 is typically 25 to 35% too narrow, by our tests.", "With spin–orbit coupling a gap in r²SCAN+rVV10 is usually too narrow, so it needn't be nearer the real one than the gap without."], "structure": {"cell": {"a": 7.161, "c": 18.58}, "sites": [["Na", "6c", 0, 0, 0.3254], ["Te", "3a", 0, 0, 0], ["Br", "18f", 0.0164, 0.3187, 0.0851]], "relaxed_in": "r²SCAN+rVV10", "starting_structure": "a calculated one, made by putting other elements into a structure from the Materials Project or the Crystallography Open Database and relaxing it with the learned potential PET-OMat"}, "values": {"filled_shells": {"Te 5s": {"electrons_per_atom": 2.0, "centre_eV": -10.69, "lower_mark_eV": -14.9, "upper_mark_eV": -2.0}, "Te 5p": {"electrons_per_atom": 2.8, "centre_eV": null, "lower_mark_eV": null, "upper_mark_eV": -4.0}, "Br 4p": {"electrons_per_atom": 5.4, "centre_eV": -1.47, "lower_mark_eV": -3.5, "upper_mark_eV": -0.6}}, "shares_within_0.3_eV_of_the_valence_band_top_percent": {"Br 4p": 86, "Te 5s": 13, "the rest": 1}, "shares_within_0.3_eV_of_the_conduction_band_bottom_percent": {"Te 5p": 50, "Br 4p": 44, "the rest": 6}, "shares_of_the_highest_filled_state_percent": {"Br 4p": 86, "Te 5s": 13, "the rest": 1}, "shares_of_the_lowest_empty_state_percent": {"Te 5p": 50, "Br 4p": 43, "the rest": 7}}, "ground_state": {"method": "r²SCAN+rVV10", "program": "our DFT code", "energy_above_hull_meV_per_atom": 0, "magnetic_order": "none"}, "notes_on_the_results": {"notes": ["Part of Te 5p lies far down, among the s bands, which pull its lower mark down to −11.2 eV, and can pull its centre too, which comes out at −4.61 eV, so neither is given as a value."]}, "run_times": {"this_property": ["Our DFT code, r²SCAN+rVV10 single point with density of states (9 atoms, 5×5×5 k-mesh, 10×10×10 k-mesh for the density of states): 19 s on 16 vCPUs (AMD EPYC)."]}}